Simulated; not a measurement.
{"material": "amorphous Sb₆₀Te₄₀", "family": "selector and phase-change alloys", "design": {"base": "Sb", "second": "Te", "second_percent": 40, "third": null, "third_percent": 0, "fourth": null, "fourth_percent": 0}, "nominal_atomic_percent": {"Sb": 60.0, "Te": 40.0}, "method": "One cell of this glass, which learned potentials quenched from the melt and DFT then relaxed. One cell's values scatter about the glass's. The melts were cooled under a load, which was chosen to bring six trial glasses near their measured densities. So fast a quench leaves more disorder than a real glass has, and the composition may really crystallise or unmix. VASP then calculated the cells in r²SCAN+rVV10 at one k-point, without spin. A cell counts as relaxed if no force is over 0.15 eV/Å. A learned potential proposes how the ions follow a strain or a field, and directions in which it slides are pinned. That can leave one cell's modulus a fifth too high. The moduli are Voigt's averages, an upper bound. Neighbours are counted within 0.4 Å of the sum of their covalent radii but not across four-membered rings, and their means are over the atoms. The mean bond length averages each kind of bond's median. The formation energy is from the elements' crystals and molecules, whose runs had their own cutoff and k-meshes, with no correction. The electrons' responses are plain r²SCAN's. The spectrum is of independent electrons on a finer mesh, with the empty bands raised by HSE06's shift. Tauc's line is fitted where α is 100,000 to 400,000 per cm. The index is at 1550 nm, from that spectrum alone. The index leaves out the defects' absorption, below the Tauc gap or under 0.25 eV in r²SCAN. A nearly gapless cell's index can be a fifth from the others'.", "check_against_measurements": {"summary": "Against measurements on chalcogenide films and glasses, this method's mean error, and its root-mean-square error in a change, were: density 3% low and 4% (32 cases, and 1 with no value); Young's modulus 14% low and 20% (32 cases); index 7% high and 11% (18 cases); dielectric constant κ 4% high and 24% (8 cases, and 2 with no value); Tauc gap 22% low and 29% (27 cases). Over amorphous materials of all sorts, they were 1% high and 2% for 50 bond lengths, and 1% high and 13% for 53 coordination numbers. Between like materials the Tauc gap did no better than predicting no change. There were too few cases to judge dielectric constant κ. No formation energy or thermal conductivity was compared.", "properties": {"density": {"bar": "met", "least_change_taken_as_resolved": "10%"}, "Young's modulus": {"bar": "missed, with an error in a change of 20%, against a bar of 13% and 44% for predicting no change", "least_change_taken_as_resolved": "22%"}, "refractive index": {"bar": "missed, with an error in a change of 11%, against a bar of 3.5% and 22% for predicting no change", "least_change_taken_as_resolved": "13%"}, "mean bond length": {"bar": "missed, with an error in a change of 2.7% among films, against a bar of 2% and 22% for predicting no change", "least_change_taken_as_resolved": "4%"}, "mean coordination number": {"bar": "missed, with an error in a change of 13% (15% among films), against a bar of 10% and 69% for predicting no change", "least_change_taken_as_resolved": "17%"}}, "failed": {"Tauc gap, between like materials": "an error in a change of 29%, against a bar of 9% and 24% for predicting no change"}}, "atoms_in_the_cell": {"Sb": 60, "Te": 40}, "density_g_per_cm3": 6.053, "youngs_modulus_gpa": 26.214, "mean_coordination": 2.72, "mean_bond_length_angstrom": 2.909, "formation_energy_ev_per_atom": 0.042, "refractive_index": 5.635, "tauc_gap_ev": 0.244, "bulk_modulus_gpa": 20.433, "shear_modulus_gpa": 10.191, "hse06_gap_between_levels_at_gamma_ev": 0.539, "failures": ["It gave no response to a field. Its gap in r²SCAN is under 0.25 eV, which is too narrow for a finite field."], "structure_from_the_learned_potential": {"cubic_cell_side_angstrom": 14.82, "positions_angstrom": {"Sb": [[4.973, 4.733, 6.617], [11.338, 13.484, 3.562], [9.872, 5.417, 7.81], [4.283, 8.218, 12.695], [7.415, 8.327, 2.617], [2.224, 12.723, 6.733], [4.54, 14.288, 5.926], [6.909, 4.193, 2.823], [5.288, 0.1, 0.634], [12.011, 2.524, 10.662], [6.981, 12.774, 6.109], [12.787, 8.424, 8.561], [7.87, 0.56, 7.062], [9.827, 11.544, 12.391], [8.169, 13.027, 14.269], [14.101, 13.524, 4.423], [0.437, 0.737, 2.737], [1.496, 7.392, 4.988], [2.928, 4.204, 12.539], [7.188, 5.334, 11.945], [1.643, 5.486, 8.742], [14.741, 10.958, 11.263], [9.257, 1.665, 10.772], [8.58, 9.098, 13.317], [13.599, 1.875, 13.647], [7.276, 9.322, 6.934], [8.09, 12.212, 10.086], [6.373, 6.884, 14.288], [8.351, 7.781, 10.76], [0.487, 8.194, 10.022], [1.525, 6.645, 13.992], [3.091, 6.082, 2.99], [12.822, 1.299, 6.164], [10.825, 5.588, 3.497], [4.565, 12.471, 12.111], [5.586, 11.218, 2.757], [9.803, 14.296, 8.926], [1.172, 13.116, 14.619], [13.249, 12.451, 7.393], [0.533, 4.795, 1.231], [8.928, 6.175, 1.381], [5.719, 6.478, 4.098], [11.454, 2.99, 2.291], [13.893, 3.005, 4.0], [0.897, 0.862, 9.611], [12.997, 14.742, 9.939], [10.749, 7.741, 14.599], [9.097, 2.655, 0.109], [14.144, 6.565, 12.114], [6.253, 2.241, 13.76], [0.516, 8.958, 0.57], [0.259, 5.031, 6.105], [7.613, 0.511, 2.417], [2.107, 10.439, 3.919], [5.902, 1.865, 4.311], [4.645, 9.644, 5.154], [14.261, 11.43, 2.377], [12.255, 11.809, 0.136], [7.967, 12.673, 3.435], [12.659, 9.668, 4.078]], "Te": [[3.328, 12.969, 3.023], [3.813, 1.736, 2.408], [11.151, 6.444, 10.245], [13.079, 9.58, 13.209], [10.852, 11.903, 5.92], [2.173, 10.796, 13.35], [12.626, 6.631, 6.26], [10.199, 1.103, 4.515], [8.883, 4.263, 5.031], [1.451, 2.342, 14.762], [7.999, 3.571, 8.975], [3.52, 7.136, 7.189], [3.385, 3.181, 8.52], [12.739, 4.483, 0.051], [0.899, 1.178, 6.826], [9.819, 4.643, 12.944], [13.84, 13.686, 12.618], [6.873, 14.362, 12.112], [4.151, 6.149, 10.794], [5.938, 9.532, 10.772], [5.769, 11.315, 14.446], [10.433, 0.53, 13.642], [10.593, 9.94, 1.649], [14.039, 7.404, 2.754], [12.182, 11.318, 9.829], [12.933, 0.3, 1.142], [2.874, 3.77, 4.852], [4.681, 2.343, 11.27], [9.476, 10.099, 8.605], [14.518, 10.013, 6.524], [9.092, 8.793, 4.853], [2.947, 14.675, 13.045], [4.975, 4.509, 0.369], [3.87, 10.644, 7.683], [3.206, 8.963, 1.749], [5.462, 0.175, 8.55], [0.328, 3.957, 11.15], [7.177, 6.692, 8.022], [1.978, 13.029, 9.55], [12.364, 3.51, 8.014]]}}, "structure_relaxed_by_dft": {"cubic_cell_side_angstrom": 15.044, "positions_angstrom": {"Sb": [[5.139, 4.803, 6.794], [11.453, 13.727, 3.522], [9.964, 5.436, 7.96], [4.496, 8.448, 12.91], [7.561, 8.441, 2.811], [2.335, 12.911, 6.793], [4.548, 14.713, 6.187], [7.059, 4.252, 2.832], [5.335, 0.179, 0.586], [12.205, 2.507, 10.793], [6.936, 13.054, 6.227], [12.92, 8.484, 8.597], [7.988, 0.507, 7.244], [9.91, 11.718, 12.533], [8.169, 13.096, 14.431], [14.223, 13.774, 4.409], [0.275, 0.927, 2.832], [1.618, 7.354, 5.178], [3.088, 4.347, 12.771], [7.397, 5.525, 12.14], [1.831, 5.588, 9.007], [14.855, 11.105, 11.371], [9.469, 1.597, 10.968], [8.72, 9.259, 13.525], [13.816, 2.064, 13.9], [7.438, 9.376, 7.016], [8.199, 12.383, 10.212], [6.541, 7.06, 14.512], [8.577, 7.969, 10.923], [0.383, 8.318, 10.082], [1.516, 6.815, 14.143], [3.184, 6.044, 3.149], [12.991, 1.305, 6.229], [10.908, 5.678, 3.683], [4.581, 12.617, 12.215], [5.561, 11.445, 2.881], [9.959, 14.458, 9.102], [1.079, 13.398, 14.5], [13.282, 12.572, 7.391], [0.599, 4.923, 1.141], [9.101, 6.352, 1.482], [5.855, 6.467, 4.189], [11.513, 3.087, 2.366], [13.889, 3.158, 4.142], [1.073, 0.797, 9.703], [13.359, 15.003, 10.025], [10.895, 7.907, 14.845], [9.167, 2.645, 0.086], [14.352, 6.596, 12.222], [6.345, 2.358, 13.938], [0.497, 9.002, 0.688], [0.455, 4.929, 6.35], [7.693, 0.438, 2.27], [2.182, 10.499, 4.004], [6.065, 1.915, 4.213], [4.736, 9.75, 5.176], [14.478, 11.585, 2.454], [12.466, 11.867, 0.234], [7.922, 12.912, 3.548], [12.878, 9.77, 4.16]], "Te": [[3.239, 13.102, 3.214], [3.868, 1.729, 2.455], [11.327, 6.537, 10.355], [13.245, 9.772, 13.395], [10.893, 12.16, 5.868], [2.137, 11.007, 13.51], [13.032, 6.555, 6.413], [10.335, 1.142, 4.488], [8.907, 4.284, 5.126], [1.484, 2.453, 14.943], [8.204, 3.633, 9.316], [3.687, 7.221, 7.33], [3.5, 3.263, 8.695], [13.002, 4.636, 0.081], [0.885, 1.176, 6.938], [9.93, 4.688, 13.219], [13.813, 13.941, 12.681], [6.909, 14.496, 12.315], [4.272, 6.342, 11.044], [6.08, 9.686, 10.917], [5.669, 11.554, 14.642], [10.577, 0.546, 13.893], [10.789, 10.045, 1.705], [14.302, 7.516, 2.913], [12.351, 11.467, 9.902], [13.151, 0.401, 1.096], [3.098, 3.743, 5.009], [4.753, 2.498, 11.396], [9.574, 10.319, 8.615], [14.678, 10.225, 6.58], [9.308, 8.634, 5.021], [2.951, 14.901, 13.056], [5.104, 4.664, 0.269], [4.068, 10.859, 7.698], [3.186, 8.984, 1.777], [5.589, 0.139, 8.796], [0.429, 4.072, 11.281], [7.329, 6.789, 8.197], [2.024, 13.142, 9.619], [12.536, 3.456, 8.126]]}}, "run_times": ["melt and quench on a learned NEP in LAMMPS, and an anneal on PET-MAD-S 1.6, 6 runs (100 atoms): 1,214 to 1,377 s each on 4 vCPUs (AMD EPYC).", "r²SCAN+rVV10 relaxation in VASP, 6 runs (100 atoms): 715 to 1,562 s each on 16 vCPUs (AMD EPYC, Intel Xeon).", "r²SCAN response to a field in VASP, with no result, 3 runs: 63 to 84 s each on 16 vCPUs (AMD EPYC, Intel Xeon).", "r²SCAN+rVV10 elastic constants in VASP, 6 runs (100 atoms): 934 to 1,806 s each on 16 vCPUs (AMD EPYC, Intel Xeon).", "HSE06 levels in VASP, 4 runs (100 atoms): 177 to 224 s each on 16 vCPUs (AMD EPYC, Intel Xeon).", "r²SCAN optical spectrum in VASP, 4 runs (100 atoms): 425 to 748 s each on 16 vCPUs (AMD EPYC, Intel Xeon).", "r²SCAN response to a field in VASP (100 atoms): 3,913 s on 16 vCPUs (Intel Xeon)."]}